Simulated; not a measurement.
{"formula": "NbN", "space_group": "Fm-3m", "property": "the elastic constants, and the bulk, shear and Young's moduli", "method": {"name": "small strains, starting from the crystal as relaxed in r²SCAN+D3", "program": "our DFT code", "run_in": "r²SCAN+D3", "as_run": ["Our DFT code strained the relaxed crystal, in r²SCAN+D3."], "in_general": "The cell is strained slightly along each independent direction, its atoms are relaxed, and the elastic constants are read from the stresses, in the ground state's own method and magnetic order. The moduli are Hill's means for a dense polycrystal at 0 K. They say how a perfect crystal gives at first, and nothing of when it yields or breaks. Our DFT code, VASP or ABINIT gives the forces and stresses, and our own scripts fit the constants to them. Outside our DFT code they also relax the atoms, and they correct VASP's stress for its cutoff."}, "notes": ["Our DFT code strained the relaxed crystal, in r²SCAN+D3."], "caution": "Some of these results are doubtful; see the notes after them.", "values": {"bulk_modulus_in_GPa": 334, "shear_modulus_in_GPa": 136, "Young's_modulus_in_GPa": 359}, "structure": {"cell": {"a": 4.395}, "sites": [["Nb", "4a", 0, 0, 0], ["N", "4b", 0.5, 0.5, 0.5]], "relaxed_in": "r²SCAN+D3", "starting_structure": "a measured one from the Crystallography Open Database"}, "notes_on_the_results": {"notes": ["Elastic constants in GPa (atoms relaxed under strains of about 2%): C₁₁ = 733, C₁₂ = 135, C₄₄ = 74.8.", "A polycrystal, by Hill's mean: bulk modulus 334 GPa, shear modulus 136 GPa, Young's modulus 359 GPa, Poisson's ratio 0.32. The crystal is so anisotropic that the mean is only a rough guide, since Reuss's and Voigt's bounds put the shear modulus between 107 and 164 GPa."]}, "run_times": {"this_calculation": ["Our DFT code, r²SCAN+D3 relaxation in a fixed cell for the elastic constants, 2 runs (2 atoms, 26×26×26 k-mesh, 1 step): 8 to 9 s each on 16 vCPUs (AMD EPYC)."]}}